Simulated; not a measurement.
{"formula": "RbPaV2O8", "space_group": "P-3m1", "property": "relaxed structure and formation energy", "method": {"name": "r²SCAN", "program": "dft", "known_error": "On compounds of Pa to Cm in our tests, with or without rVV10, it missed over 50 measured formation enthalpies by 0.07 to 0.08 eV per atom and 147 volumes by 2.2% on average. Its competing phases and elements may have used any of our builds. Put on one zero, their energies agreed within 0.13 meV per atom in nine of ten, but about one magnetic run in fifty ended in another state."}, "notes": ["A learned potential took the relaxation's first steps, and DFT finished it. No distortion of lower symmetry was looked for, except any that an order of spins or orbitals brings, so the crystal may be unstable against one.", "The values with spin–orbit coupling rest on a further run, with no atom moved. All the others leave it out. With Pa to Cm we haven't tested the coupling's effect on the formation energy against measurement, and it can differ much between functionals and between programs.", "The hull is built from a list of measured and predicted phases of these elements, in the same method. Most of those were relaxed by a learned potential and then loosely by DFT, which in a few left the potential's cell as it was.", "In our tests the cohesive energies of 22 transition metals missed by 0.4 eV per atom on average, and a compound carries its elements' errors in proportion.", "In our tests the cohesive energies of Th to Cm missed by up to 1 eV per atom.", "A label such as O1 counts that element's sites, in the structure's order.", "The formation energy is relative to bcc Rb, tetragonal Pa, bcc V and O₂ molecules.", "Our list of phases has no other structure of this formula, so none was compared.", "Few compounds of Pa have been made, so a missing competing phase is likelier than usual.", "Protactinium has no stable isotope, so this crystal is radioactive.", "Where empty 5f levels set the gap, that in r²SCAN can be far narrower than a hybrid functional's, and we haven't tested it against measurement."], "values": {"formation_energy_eV_per_atom": -2.931, "energy_above_hull_meV_per_atom": 0, "cohesive_energy_eV_per_atom": 6.2, "band_gap_eV": 3.48, "gap_is_direct": false, "least_direct_gap_eV": 3.56, "density_g_per_cm3": 3.94, "volume_Å3_per_atom": 19.17, "magnetic_order": "none", "formation_energy_with_spin_orbit_eV_per_atom": -2.942, "band_gap_with_spin_orbit_eV": 3.41, "least_direct_gap_with_spin_orbit_eV": 3.45, "dimensions_of_bonding": 3, "is_polar": false, "nearest_neighbours_Å": {"V–O": 1.61, "Pa–O": 2.16, "Rb–O": 3.11}, "neighbours": {"Rb": "12 O (6 at 3.11 and 6 at 3.39 Å)", "Pa": "6 O at 2.16 Å [PaO₆ octahedron, angles 87 to 93°]", "V": "4 O (1 at 1.61 and 3 at 1.75 Å) [VO₄ tetrahedron]", "O1": "1 V at 1.61 Å and 3 Rb at 3.39 Å", "O2": "1 V at 1.75 Å, 1 Pa at 2.16 Å and 1 Rb at 3.11 Å"}, "shortest_distances_of_other_pairs_Å": {"Pa–V": 3.86, "Rb–Pa": 3.91, "Rb–V": 3.92}, "lowest_mixture_of_other_formulas": [{"formula": "Rb3V5O14", "space_group": "P31m", "share_of_atoms": 0.611, "formation_energy_eV_per_atom": -2.55, "structure_is_from": "the Materials Project"}, {"formula": "Pa2O5", "space_group": "R-3m", "share_of_atoms": 0.194, "formation_energy_eV_per_atom": -3.848, "structure_is_from": "our own calculations"}, {"formula": "PaVO5", "space_group": "C2/c", "share_of_atoms": 0.194, "formation_energy_eV_per_atom": -3.177, "structure_is_from": "Alexandria"}], "energy_above_that_mixture_meV_per_atom": -7}, "structure": {"cell": {"a": 5.827, "c": 7.821}, "sites": [["Rb", "1a", 0, 0, 0], ["Pa", "1b", 0, 0, 0.5], ["V", "2d", "1/3", "2/3", 0.2581], ["O", "2d", "1/3", "2/3", 0.0524], ["O", "6i", 0.1698, 0.8302, 0.3319]], "relaxed_in": "r²SCAN", "before_relaxation": {"source": "a calculated one from the Alexandria database", "space_group": "P-3m1", "cell": {"a": 5.909, "c": 8.056}, "sites": [["Rb", "1a", 0, 0, 0], ["Pa", "1b", 0, 0, 0.5], ["V", "2d", "1/3", "2/3", 0.2649], ["O", "2d", "1/3", "2/3", 0.0607], ["O", "6i", 0.169, 0.831, 0.3374]]}}, "notes_on_the_results": {"notes": ["Through its 6 O, Pa shares corners with 6 V. Through its 4 O, V shares corners with 3 Pa. That count leaves out Rb.", "No moments survive from a start with parallel spins.", "The band gap is indirect, from M to A. The least direct gap lies at A."]}, "run_times": {"relaxation_and_ground_state": ["The learned potential PET-OMat, first guess at the structure, which DFT may not use (12 atoms): 9 s on 4 vCPUs (Intel Xeon).", "r²SCAN single point, 3 runs (12 atoms): from 5 s (48 k-points, spin-polarised) to 7 s (240 k-points) on 4 vCPUs (AMD EPYC), summing to 17 s.", "r²SCAN relaxation (12 atoms, 48 k-points, 7 steps): 9 s on 4 vCPUs (AMD EPYC).", "r²SCAN single point with band energies, 2 runs (12 atoms, 48 k-points): 5 s (bands at 13 k-points) and 7 s (bands at 39 k-points) on 4 vCPUs (AMD EPYC).", "r²SCAN+SOC single point with band energies (12 atoms, 36 k-points, bands at 9 k-points): 5 s on 16 vCPUs (AMD EPYC).", "Together these used 4.5 vCPU-minutes."]}}